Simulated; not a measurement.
{"step": "RuO4* → RuO3* + O*", "covered_by": "I*, 4 in the cell, or 4.1 a nm²", "face": "CsCl-type RuSi(110)", "about": "Part of a network of reactions for the thermal atomic layer deposition of RuSi on itself. The slab was cut from the crystal at rev-vdW-DF2's lattice (a = 2.931 Å), and is 6.3 Å thick, with its lowest 50% of atoms held and Ru and Si outermost. In rev-vdW-DF2 it had the lowest surface energy of 8 endings of 5 low-index faces that aren't polar, each in its smallest cell, at chemical potentials midway between those of the film's equilibria with its two neighbouring solids. In rev-vdW-DF2's tests of this slab with Cl, CO and an adatom, a finer k-mesh than the energies' moved an energy of adsorption by up to 0.03 eV (1.5%), a wider cell (where the site was the same) by 0.02 eV (1.1%), and more held layers by 0.04 eV (2.2%), where the percentages are of those energies' mean size. The film is taken to be this form of the crystal, though it may grow in another, or be amorphous.", "method": "Plane-wave PAW DFT in our DFT code. rev-vdW-DF2 made the structures and vibrations, from starts that learned potentials proposed, and r²SCAN+rVV10, optB88-vdW and RPBE are single points on those structures. optB88-vdW is close kin to rev-vdW-DF2, so their agreement shows little. RPBE has no dispersion, so it binds large fragments too weakly, to the slab and to each other. A star marks what is adsorbed. Energies are electronic, with no zero-point energy unless they say so. PET-MAD ran with D3 dispersion. The slab is Ru32Si32, with its lowest 32 atoms held, in a cell of 0.97 nm² by 22.5 Å, with a dipole correction. Its k-mesh is 2×2 shifted for structures and 3×3 for energies, which are extrapolated from a Gaussian smearing of 0.2 eV. Each energy had a search for lower electronic states. rev-vdW-DF2's also tested for a magnet, and the other methods have spin only where it found one. In a bond or a structure the slab's atoms are marked (s) and the layer's (l), and z is from the slab's highest atom under the layer alone. Atoms count as bonded within 1.22 times the sum of their covalent radii plus 0.1 Å, and hollows of different stacking aren't told apart. Wavenumbers are with the slab held still, so by the reduced mass the stretch of a bond to one of its atoms is too low, by up to about half where that atom is much the lighter. The layer is held still too, so the stretch of a heavy atom's bond to one of its light atoms can be several times too low. The layer's copies are spectators, and whatever the equation names is added to them. Every structure has that same count, which stay whole on the slab but are arranged anew, and its energy is taken against the layer alone, as its own search arranged it, which needn't be the lowest way. What is added can squeeze the spectators into the rest of a small cell, which can cost more than on a wide face at this coverage. Only a metal atom that is added, bare or in a complex, may bond to spectators, and not if one of its ligands is their like. Any other bond to one counts as another species, and so as another step. Whether such a layer would form, or last at a process's temperature, isn't tested here. Each reactant and product is at its lowest found, in a cell of its own with the whole layer. But RuO4* was sought by landing the free molecule, so a lower form may lie behind a barrier. A path may pass through such a form, and the values still count from the given one.", "the_layer_alone_in_rev-vdW-DF2": {"copies_by_their_bonds": {"I to 2 Ru and 1 Si": 4}}, "search": "The learned potential PET-MAD began 18 scans and 40 guesses with the bonds half made, tried tops in 112 further arrangements of the spectators, and refined the lowest. DFT tried 2 of its lowest paths, and a lower one may exist. Moves between sites, of the spectators too, are taken to be faster than the step.", "known_errors": ["Against 15 barriers of small molecules on Ru, Rh, Ir and NiAl, derived from measurements (three are those of functionals that match molecular beams, one of them RPBE), the mean absolute error was 0.41 eV (46% of the mean size) in rev-vdW-DF2, 0.50 (55%) in r²SCAN+rVV10, 0.35 (39%) in optB88-vdW and 0.16 (18%) in RPBE. On average rev-vdW-DF2 put the 7 from the gas 0.56 eV (77%) too low, the 5 splittings on the surface 0.29 eV (31%) too low and the 3 recombinations 0.28 eV (22%) too high. In rev-vdW-DF2, 29 differences between them of over 0.2 eV (0.87 on average) were 58% off, and 86% had the right sign. So rev-vdW-DF2 missed our pass mark (0.2 eV and 25%, with differences under 50% off and 85% right in sign). RPBE met it. Trends between faces are barely tested. No measured case had a halogen, a precursor or a large ligand, or was on Mo or a silicide.", "In all 26 whole reactions that were checked against tabulated enthalpies (of metal halides, carbonyls and RuO₄), all four methods put the way from the gaseous precursor to the film too far uphill, by a mean 1.6 to 1.9 eV a molecule (47% to 57% of the mean size). Their spread doesn't show this error, and how it's shared among the steps is unknown.", "That check is of clean faces. Among spectators only two values were checked, water's binding among O on Ru and CO's barrier to burning among O on Rh (with 0.44 of a layer, against the measured 0.5), and the mean absolute error was 0.18 eV (20% of the mean size) in rev-vdW-DF2, 0.33 (37%) in r²SCAN+rVV10, 0.18 (21%) in optB88-vdW and 0.27 (30%) in RPBE. These are too few for a pass.", "A lower arrangement may exist. A fragment that is no step's reactant has seldom had such a start.", "Of 161 random states and tops on covered faces, a search twice as long from another seed found one lower by over 0.1 eV for 29 (18%), by 1.12 eV at most, and only a higher one for 25. It found one for 1 of the 2 that had none.", "In 14 random cases with no spin in the narrower cells, VASP's r²SCAN+rVV10 gave the saddles' heights over their two ends within 0.008 eV of this program's on average (1.0% of their mean size), and 0.04 eV at worst."], "outcome": "The top is a saddle that was converged on DFT's forces, with a negative curvature along its mode. DFT relaxations from its two sides gave the structures before and after it. Those could stop at 0.05 eV/Å, so either may be a shelf and no true minimum. The Ru–O distance is already 2.48 Å in the minimum before this saddle, which is past what counts as a bond. ", "top_above_the_reactants_eV": {"covered": {"r²SCAN+rVV10": 0.26, "optB88-vdW": -0.13, "RPBE": -0.15}, "clean": {"rev-vdW-DF2": 0.89, "r²SCAN+rVV10": 0.9, "optB88-vdW": 1.06, "RPBE": 0.84}}, "top_above_the_free_molecule_eV": {"covered": {"r²SCAN+rVV10": -4.16, "optB88-vdW": -4.29, "RPBE": -1.62, "signs": "agree"}, "clean": {"rev-vdW-DF2": -3.86, "r²SCAN+rVV10": -4.54, "optB88-vdW": -4.19, "RPBE": -2.31}}, "rise_of_the_top_from_the_clean_face_eV": {"r²SCAN+rVV10": 0.38, "optB88-vdW": -0.1, "RPBE": 0.69, "signs": "differ"}, "entrance": "PET-MAD pressed the molecule through the layer onto the slab and lifted it off in several ways, and DFT relaxed only the highest point of the lowest one or two, with the height of its centre held and springs that keep its bonds from stretching far, which can raise it. A point whose layer then moved by over 0.8 Å is passed over, so the easiest way in may be lower. It lay 5.0 Å from the slab, and at -0.39 eV against the free molecule in rev-vdW-DF2. So no clear barrier over the gas was seen, but the potential may hide one further in. The layer moved by up to 0.4 Å in that relaxation, so a point further in may lie higher.", "rates": {"about": "By transition-state theory, at kT/h over the highest in free energy of the top and the two sides, with no tunnelling, diffusion or count of equivalent paths. Where two fragments meet, a constant is per site, and is to be multiplied by both coverages. The adsorbate's atoms vibrate harmonically on a rigid slab, with imaginary modes and those under 50 cm⁻¹ raised to that, which understates the entropy of what is loosely bound. They leave out the layer's own vibrations and the entropy of its arrangements. The products apart have no energy here, so no rise to them is counted.", "°C": [200, 300, 400], "forward": {"rev-vdW-DF2_zero_point_change_to_the_top_eV": -0.01, "rev-vdW-DF2_prefactor_over_the_top_at_300_°C_per_s": "6.8e+12", "log10_rate_constant_per_s": {"rev-vdW-DF2": [12.5, 12.6, 12.6], "r²SCAN+rVV10": [10.1, 10.6, 10.9], "optB88-vdW": [13.0, 13.1, 13.1], "RPBE": [13.0, 13.1, 13.1], "range": [2.9, 2.5, 2.2], "range_without_RPBE": [2.9, 2.5, 2.2]}}, "from_the_gas": {"about": "Of an ideal gas that is trapped at every collision, and then either leaves or takes this step, on 15 sites a nm². It assumes a free way to where the path begins, which may be a ready hole in the layer, so the real chance may be orders of magnitude lower.", "collisions_per_site_and_s_at_10_Pa": [6300.0, 5700.0, 5300.0], "log10_chance_per_collision_if_the_way_in_is_free": {"rev-vdW-DF2": [0.0, 0.0, 0.0], "r²SCAN+rVV10": [0.0, 0.0, 0.0], "optB88-vdW": [0.0, 0.0, 0.0], "RPBE": [0.0, 0.0, 0.0], "range": [0.0, 0.0, 0.0], "range_without_RPBE": [0.0, 0.0, 0.0]}}}, "in_rev-vdW-DF2": {"apart": {"RuO4*": "Ru to 2 Ru and 2 Si; O to 1 Ru and 1 Si (×2); O to 1 Si (×2)"}, "along_the_path": {"before": {"eV_against_the_top_on_the_structures_mesh": -0.28, "parting_Ru1–O3_Å": 2.48, "bonded": "Ru to 1 Ru and 3 Si; O to 1 Si (×3); O to 2 Ru and 1 Si"}, "top": {"eV_against_the_top_on_the_structures_mesh": 0.0, "parting_Ru1–O3_Å": 2.87, "bonded": "Ru to 1 Ru and 3 Si; O to 1 Si (×3); O to 1 Ru and 1 Si"}, "after": {"eV_against_the_top_on_the_structures_mesh": -0.45, "parting_Ru1–O3_Å": 3.35, "bonded": "Ru to 1 Ru and 2 Si; O to 1 Si (×3); O to 1 Ru and 2 Si"}}, "at_the_top": {"bonds_to_the_slab_Å": {"Ru1–Ru(s)": [2.47], "Ru1–Si(s)": [2.82, 2.84, 2.96], "O2–Si(s)": [1.73], "O3–Si(s)": [1.65], "O3–Ru(s)": [2.05], "O4–Si(s)": [1.71], "O5–Si(s)": [1.73]}, "own_bonds_Å": {"Ru1–O2": 1.87, "Ru1–O4": 1.9, "Ru1–O5": 1.88}, "bader_charge_e": -3.69, "bader_charges_e": {"Ru1": 1.22, "O2": -1.14, "O3": -1.36, "O4": -1.24, "O5": -1.17}, "work_function_eV": {"the_layer_alone": 4.88, "with_it": 5.27}, "wavenumbers_cm-1": "111i 108 151 195 208 250 284 327 492 514 549 573 615 630 719", "to_the_nearest_spectators_Å": ["O3–I(l) 3.19", "O2–I(l) 3.36", "O2–I(l) 3.45"], "structure_Å": "Ru1 0.00 0.00 2.28; O2 0.24 -1.84 2.13; O3 -2.58 -0.80 1.32; O4 -1.52 1.06 2.70; O5 1.82 0.46 2.34; Si(s) 0.69 -2.07 0.47; Si(s) -2.74 0.82 1.53; Si(s) 2.28 0.42 0.68; Ru(s) -0.05 0.32 -0.17; Ru(s) -1.79 -1.99 -0.15; I(l) -4.97 0.63 2.87; I(l) 3.42 -2.78 2.63; I(l) 0.17 -5.29 2.32"}}, "notes": ["Where a top lies below the reactants or the products, the barrier is only the rise to the higher of those."], "notes_on_the_results": {"doubts": ["RuO4*, with the layer, moves an atom of the slab by about 0.82 Å, so it doesn't simply lie on the face as that was cut.", "The top, with the layer, moves an atom of the slab by about 1.64 Å, so it doesn't simply lie on the face as that was cut.", "The clean face's top moves an atom of the slab by 1.45 Å, so it doesn't simply lie on the face as that was cut."]}, "run_times": ["a search for a fragment's layers with the learned potential PET-MAD (74 atoms): 927 s on 16 vCPUs (AMD EPYC).", "anneals by molecular dynamics, and relaxations with a learned potential, and not DFT (68 atoms): 90 s on one shared H100.", "relaxations with a learned potential, and not DFT (68 atoms): 1 s on one shared H100.", "rev-vdW-DF2 relaxation of a slab in our DFT code, 5 runs (68 atoms): 54 to 96 s each on 16 vCPUs (AMD EPYC).", "rev-vdW-DF2 single point on a slab in our DFT code, with a search for lower electronic states, 3 runs (68 to 73 atoms): 30 to 242 s each on 16 vCPUs (AMD EPYC).", "a search for a fragment's poses with the learned potential PET-MAD (69 atoms): 802 s on 16 vCPUs (AMD EPYC).", "a search for a step's saddles with the learned potential PET-MAD, 2 runs (69 to 73 atoms): 1,133 to 1,501 s each on 16 vCPUs (AMD EPYC, Intel Xeon).", "a search for a fragment's poses among spectators with the learned potential PET-MAD (73 atoms): 1,063 s on 16 vCPUs (Intel Xeon).", "rev-vdW-DF2 search for a saddle and its ends in our DFT code, with the learned potential PET-MAD choosing the steps, 3 runs (73 atoms): 786 to 2,097 s each on 16 vCPUs (AMD EPYC, Intel Xeon).", "r²SCAN+rVV10 single point on a slab in our DFT code, with a search for lower electronic states, 2 runs (68 to 73 atoms): 111 to 326 s each on 16 vCPUs (AMD EPYC, Intel Xeon).", "optB88-vdW single point on a slab in our DFT code, with a search for lower electronic states, 2 runs (68 to 73 atoms): 44 to 56 s each on 16 vCPUs (AMD EPYC, Intel Xeon).", "RPBE single point on a slab in our DFT code, with a search for lower electronic states, 2 runs (68 to 73 atoms): 24 to 34 s each on 16 vCPUs (AMD EPYC).", "rev-vdW-DF2 force constants of an adsorbate by finite differences in our DFT code (73 atoms): 1,018 s on 16 vCPUs (Intel Xeon)."]}